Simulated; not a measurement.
{"formula": "Cr7C3", "space_group": "Pnma", "property": "relaxed structure and formation energy", "method": {"name": "r²SCAN", "program": "dft", "known_error": "On magnetic metals in our tests, it missed measured formation enthalpies by 0.08 eV per atom and volumes by 2% on average."}, "notes": ["A learned potential took the relaxation's first steps, and DFT finished it. No distortion of lower symmetry was looked for, except any that an order of spins or orbitals brings, so the crystal may be unstable against one.", "The hull is built from a list of measured and predicted phases of these elements, in the same method. Most of those were relaxed by a learned potential and then loosely by DFT, which in a few left the potential's cell as it was.", "In our tests the cohesive energies of 22 transition metals missed by 0.4 eV per atom on average, and a compound carries its elements' errors in proportion.", "The states at the Fermi level are averaged over about 0.1 eV.", "A label such as Cr1 counts that element's sites, in the structure's order.", "r²SCAN puts the magnetic metals Cr, Fe and Co too low in energy beside many of their compounds, so one that has been made can seem unstable, most of all where that element is among its competing phases. In our tests, the formation energies of CoSb, Co₂P, Zr₂Co, HfCo₂, FeGe, FeSi and Cr₃Si lay about 0.1 to 0.2 eV per atom above measured ones, but those of Pt's alloys with Cr or Fe (CrPt₃, FePt, FePt₃ and Fe₃Pt) lay about as far below.", "r²SCAN can give a metal moments that are too large, or that the real one lacks, and can choose the wrong order."], "caution": "Some of these results are doubtful; see the notes after them.", "values": {"formation_energy_eV_per_atom": 0.073, "energy_above_hull_meV_per_atom": 76, "cohesive_energy_eV_per_atom": 4.65, "band_gap_eV": 0.0, "states_at_fermi_level_per_eV_per_atom": 0.66, "unenhanced_sommerfeld_coefficient_mJ_per_K2_per_mol_of_atoms": 1.57, "density_g_per_cm3": 7.06, "volume_Å3_per_atom": 9.4, "magnetic_order": "antiferromagnetic", "kind_of_order_is_decided_in_this_method": true, "net_moment_μB_per_formula_unit": 0.0, "dimensions_of_bonding": 3, "is_polar": false, "nearest_neighbours_Å": {"Cr–C": 1.97}, "neighbours": {"Cr1 and Cr4": "3 C at 2.00 to 2.05 Å and 11 Cr at 2.53 to 2.72 Å [more C from 2.75 Å]", "Cr2": "4 C (2 at 2.06 and 2 at 2.50 Å, the nearest two 94° apart) and 11 Cr at 2.52 to 2.71 Å", "Cr3": "3 C (1 at 1.97 and 2 at 2.01 Å) and 12 Cr at 2.52 to 2.78 Å", "Cr5": "4 C (2 at 2.07, 1 at 2.36 and 1 at 2.46 Å, the nearest two 145° apart) and 11 Cr at 2.46 to 2.78 Å", "C1 and C2": "8 Cr (6 at 1.97 to 2.07 and 2 at 2.36 to 2.50 Å)"}, "lowest_mixture_of_other_formulas": [{"formula": "Cr3C2", "space_group": "Pnma", "share_of_atoms": 0.75, "formation_energy_eV_per_atom": -0.004, "structure_is_from": "the Materials Project"}, {"formula": "Cr", "share_of_atoms": 0.25}], "energy_above_that_mixture_meV_per_atom": 76}, "measured": ["Measured at an unlisted temperature: a = 4.526 Å, b = 7.010 Å and c = 12.142 Å (Annales de Chimie (Paris) 5, 461, 1970; COD 1009019). The relaxed volume is 2.4% smaller. In the measured cell, the relaxed fractional coordinates put every atom within 0.09 Å of its measured place.", "Measured on Cr7C3 (phase not stated): band gap 0 eV (metallic, no gap).", "Measured on Cr7C3 (hexagonal, P63mc): band gap 0 eV (metallic, no gap).", "Measured on Cr7C3 (trigonal, P31c): cohesive energy 5.35 eV per atom (atomization energy from thermochemical data at 298 K).", "Measured on Cr7C3 (phase not stated): density 6.97 g/cm³ (X-ray).", "Measured on Cr7C3 (phase not stated): density 6.92 g/cm³ (X-ray density).", "Measured on Cr7C3 (hexagonal): density 6.92 g/cm³ (X-ray density).", "Measured: formation enthalpy -149.2 kJ/mol (298 K, adiabatic oxygen combustion calorimetry).", "Measured: volume 9.63 Å³/atom (diffraction)."], "structure": {"cell": {"a": 4.514, "b": 6.964, "c": 11.966}, "sites": [["Cr", "4c", 0.0522, 0.25, 0.1233], ["Cr", "4c", 0.2567, 0.25, 0.7029], ["Cr", "4c", 0.2678, 0.25, 0.9159], ["Cr", "8d", 0.0534, 0.0649, 0.3107], ["Cr", "8d", 0.251, 0.0646, 0.5189], ["C", "4c", 0.465, 0.25, 0.0629], ["C", "8d", 0.0374, 0.0328, 0.8476]], "relaxed_in": "r²SCAN", "before_relaxation": {"source": "a measured one from the Crystallography Open Database", "space_group": "Pnma", "cell": {"a": 4.526, "b": 7.01, "c": 12.142}, "sites": [["Cr", "4c", 0.057, 0.25, 0.126], ["Cr", "4c", 0.25, 0.25, 0.706], ["Cr", "4c", 0.261, 0.25, 0.916], ["Cr", "8d", 0.056, 0.064, 0.311], ["Cr", "8d", 0.25, 0.065, 0.521], ["C", "4c", 0.459, 0.25, 0.062], ["C", "8d", 0.028, 0.029, 0.842]]}}, "notes_on_the_results": {"notes": ["The formation energy is relative to antiferromagnetic bcc Cr and graphite.", "Another structure of this formula, one from the Materials Project in space group P6_3mc, is level with the crystal, and has nearly the same volume.", "The relaxed crystal is itself among the listed phases, one from the Materials Project, and the Materials Project or the COD lists a sample in its space group.", "In its magnetic order, a distortion shifts atoms by up to 0.02 Å, which is averaged out in the structure that is given."]}, "run_times": {"relaxation_and_ground_state": ["The learned potential PET-OMat, first guess at the structure, which DFT may not use (40 atoms): 16 s on 4 vCPUs (AMD EPYC).", "r²SCAN single point (40 atoms, 30 k-points, spin-polarised): 24 min on 4 vCPUs (Intel Xeon Platinum 8259CL).", "r²SCAN single point, 70 runs: from 20 s (40 atoms, 120 k-points, light settings) to 74 min (40 atoms, 240 k-points, spin-polarised) on 16 vCPUs, summing to 14 h.", "r²SCAN single point, 43 runs (spin-polarised): from 5.3 min (40 atoms, 112 k-points, light settings) to 49 min (40 atoms, 120 k-points, light settings) on 32 vCPUs, summing to 13 h.", "r²SCAN single point (40 atoms, 240 k-points, spin-polarised): 30 s on one H100 GPU.", "r²SCAN relaxation, 8 runs (spin-polarised): from 10 min (40 atoms, 240 k-points, 2 steps) to 2.9 h (40 atoms, 96 k-points, 16 steps) on 16 vCPUs, summing to 6.3 h.", "r²SCAN relaxation, 2 runs (40 atoms, 96 k-points, spin-polarised): 63 min (11 steps) and 1.7 h (16 steps) on 32 vCPUs (AMD EPYC).", "r²SCAN single point, with its SCF unconverged, 17 runs (spin-polarised, light settings): from 6.8 min (40 atoms, 112 k-points) to 34 min (40 atoms, 120 k-points) on 16 vCPUs, summing to 5.6 h.", "r²SCAN relaxation, with its SCF unconverged, 3 runs (40 atoms, 96 k-points, spin-polarised): from 4.9 min to 56 min (8 steps) on 16 vCPUs, summing to 1.9 h.", "r²SCAN relaxation, unfinished (40 atoms, 96 k-points, spin-polarised): 5.0 h on 32 vCPUs (AMD EPYC).", "r²SCAN single point with band energies (80 atoms, 112 k-points, bands at 116 k-points, spin-polarised): 26 min on 16 vCPUs (AMD EPYC).", "Together these used 1108 vCPU-hours and 30 s of an H100."]}}